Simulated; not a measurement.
{"material": "amorphous SiO₂/largely crystalline HfO₂ with an oxide layer of 75% Li and 25% Ta", "family": "dipole layers between amorphous silica and largely crystalline hafnia", "design": {"dopant": "Ta", "codopant": "Li", "share": 75}, "added_cations_1e14_per_cm2": {"Li": 5.44, "Ta": 1.81}, "method": "Learned potentials made this structure. NEP89 quenched the two films, and PET-MAD relaxed them, and then, with every mass set to 25 u, melted the middle of the stack at 5000 K, held it at 3200 K for 4.5 ps, cooled it to 1400 K in 9 ps and then to 100 K, and relaxed it. r²SCAN at 500 eV (PAW, Γ point, dipole correction) then relaxed it for up to 12 steps, towards 0.12 eV/Å. Atoms tagged 0 stayed where the potentials put them, and those tagged 2 moved as one body. The undoped stacks' and crystalline oxides' values were calculated beforehand in the DFT code, with the same PAW files. A threshold shift is the vacuum step of a blank, which is the same stack with a layer of HfO₂, less this stack's.", "check_against_measurements": "This method missed its check: for six elements, differences between mean shifts were 0.32 V off, where 0.25 was allowed and predicting no change gives 0.44. That supports a large change's direction, and not its size. The other quantities are unchecked. No measured shift was compared for Li.", "limits": "There is no silicon channel, gate metal or fixed charge, and the layer was put at the interface by hand. The potentials have no explicit long-range electrostatics. PET-MAD's energies favour large dipoles more than r²SCAN's do, so it probably exaggerates differences between layers. The slab's free faces can set its gap. The melt's height is fixed by an assumed volume for each oxide, which the added thickness mostly repeats.", "note": "This is one small glass. Its step scatters from glass to glass by 0.6 to 1.2 V, depending on the layer, so only the mean of many is a prediction. A state's shares are as the DFT code divides it among the atoms, and another division would give other shares.", "zero_of_the_shifts": "The blank only adds HfO₂ to HfO₂, which should shift nothing, yet its vacuum step lies 0.26 ± 0.05 V from that of the stack with no layer, for an unknown cause. So the zero of these shifts is unsure by about that much, and those from the blank were mostly more negative than the measured ones.", "threshold_shift_of_all_cells_V": {"mean": -0.899, "standard_error": 0.077, "cells": 127, "mean_from_the_stack_with_no_layer": -0.644}, "r2SCAN": {"vacuum_step_hafnia_less_silica_eV": -0.258, "slab_gap_eV": 3.839, "highest_filled_state_shares": {"O": 0.95, "Si": 0.0, "Hf": 0.05, "Li": 0.0, "Ta": 0.0}, "lowest_empty_state_shares": {"O": 0.36, "Si": 0.02, "Hf": 0.02, "Li": 0.01, "Ta": 0.59}, "threshold_shift_V": -1.204, "largest_force_left_eV_per_angstrom": 0.136, "dopants": {"Li": {"effective_coordination_number": 3.24, "oxygen_bond_angstrom": 1.953, "share_of_its_oxygens_on_Si": 0.33, "share_of_its_oxygens_on_Hf": 0.73}, "Ta": {"effective_coordination_number": 5.01, "oxygen_bond_angstrom": 1.934, "share_of_its_oxygens_on_Si": 0.44, "share_of_its_oxygens_on_Hf": 0.33}}, "Si_O_Si_bridges": 43, "oxygens_on_one_Si": 10, "O_O_bonds": 0}, "structure_from_the_learned_potentials": {"cell_angstrom": [10.5, 10.5, 28.0], "elements": "O Si O O O O O O O O O O O Si Si Si O O Si Si O O O O Si Si O Si Si O Si O Si O O O O Si O Si Si O O O Si O O O O O Si O O O O O O O Si O Si O Si O O Si Si Si Si O O O Hf O O Hf Hf O O O O O O O O O O O O Hf O O O Hf O Hf O O O O O O Hf O Hf O O Hf Hf Hf O O Hf O O O Hf Hf O O O O Hf O Hf Hf O Hf O Hf O Hf O O Hf Hf O O O Hf O O O Hf O Li Ta Li Ta O O O O O Li O O Li Li Li", "tags": "0110011100010000110011011111000110010011100000101001011000011110001100111112112222211121222111121121222111221121222211221121212211222112221112121111111111111111", "positions_angstrom": [[9.02, 7.674, 6.068], [5.781, 7.519, 13.724], [1.622, 5.651, 16.523], [6.569, 7.898, 8.678], [5.704, 0.952, 7.72], [3.137, 7.757, 10.992], [7.396, 4.982, 11.704], [2.58, 1.363, 10.121], [7.184, 9.766, 6.131], [5.627, 4.313, 5.502], [6.888, 3.154, 7.387], [1.624, 2.115, 12.418], [9.786, 10.264, 6.028], [10.114, 6.482, 6.406], [3.222, 9.884, 6.349], [6.782, 3.162, 5.759], [6.41, 7.459, 15.183], [4.313, 8.333, 13.468], [4.653, 4.762, 6.768], [9.652, 3.538, 6.043], [5.583, 6.195, 10.36], [0.72, 7.14, 10.469], [3.261, 10.345, 7.901], [5.6, 2.54, 9.778], [5.86, 5.391, 11.722], [1.993, 7.845, 9.788], [1.737, 9.434, 9.649], [9.895, 7.298, 11.364], [9.175, 4.836, 8.665], [6.327, 1.685, 5.268], [5.993, 0.391, 6.196], [7.449, 9.77, 10.495], [3.749, 8.89, 11.995], [0.166, 2.249, 5.902], [3.303, 5.57, 6.344], [9.718, 5.898, 12.186], [5.41, 5.811, 7.734], [2.508, 6.942, 6.761], [5.023, 9.537, 11.241], [5.346, 2.629, 11.355], [7.872, 8.64, 9.395], [2.224, 7.022, 8.353], [3.272, 8.268, 6.268], [9.987, 6.098, 7.998], [8.67, 9.215, 6.559], [1.891, 0.118, 5.727], [8.692, 7.559, 10.292], [4.352, 3.371, 7.605], [6.772, 2.518, 12.042], [10.084, 5.055, 5.596], [0.534, 0.724, 6.431], [9.549, 4.262, 10.162], [1.067, 7.062, 6.049], [2.693, 10.111, 12.292], [4.816, 4.125, 11.739], [8.748, 9.251, 8.18], [8.274, 3.358, 5.187], [9.363, 3.619, 7.626], [5.638, 2.512, 8.193], [4.254, 1.687, 12.037], [6.535, 9.573, 11.826], [5.422, 6.034, 13.138], [8.955, 4.555, 11.684], [4.597, 10.316, 5.628], [0.81, 0.624, 8.06], [6.348, 6.304, 8.934], [2.718, 1.195, 11.779], [1.876, 4.154, 15.93], [2.168, 0.381, 8.95], [7.698, 5.417, 8.929], [6.796, 8.156, 12.599], [5.439, 3.463, 17.126], [0.202, 7.612, 17.265], [6.676, 0.202, 12.964], [7.24, 0.924, 18.882], [1.988, 0.811, 22.38], [2.027, 10.189, 18.724], [0.478, 8.482, 15.209], [3.737, 7.21, 22.812], [3.737, 10.016, 22.753], [7.236, 10.018, 22.76], [7.239, 1.96, 22.811], [3.738, 4.767, 22.758], [7.251, 3.67, 19.09], [8.946, 3.662, 17.178], [2.161, 3.345, 17.39], [8.978, 4.814, 20.804], [3.18, 3.625, 15.145], [8.986, 7.535, 20.997], [8.987, 0.813, 22.383], [5.486, 10.062, 20.799], [3.739, 0.93, 18.442], [5.754, 0.976, 16.871], [5.505, 10.205, 18.646], [0.281, 8.867, 19.045], [1.988, 6.061, 22.385], [7.255, 8.866, 19.084], [9.011, 8.809, 17.242], [8.976, 10.062, 20.798], [0.278, 0.916, 19.009], [7.235, 4.769, 22.766], [5.486, 4.813, 20.803], [5.489, 0.812, 22.384], [8.329, 9.78, 14.824], [5.368, 4.788, 18.681], [2.105, 8.758, 17.173], [3.737, 1.958, 22.81], [0.238, 3.398, 21.285], [0.148, 2.314, 17.53], [2.107, 5.006, 18.69], [1.985, 4.809, 20.802], [9.088, 6.332, 16.858], [3.739, 8.647, 21.282], [1.988, 2.283, 20.993], [5.488, 7.534, 20.999], [1.985, 10.058, 20.797], [2.067, 9.995, 15.523], [8.954, 5.075, 18.592], [0.235, 10.017, 22.75], [0.238, 7.21, 22.81], [3.745, 9.027, 19.237], [9.404, 0.705, 12.77], [0.238, 8.646, 21.28], [5.518, 8.831, 17.173], [7.238, 3.403, 21.287], [8.992, 10.256, 18.699], [7.239, 7.211, 22.813], [3.738, 3.398, 21.284], [0.166, 3.67, 19.087], [7.287, 2.293, 17.338], [0.239, 1.958, 22.809], [8.986, 6.064, 22.388], [5.49, 2.285, 20.998], [6.959, 6.132, 18.284], [7.253, 7.746, 17.123], [5.489, 6.062, 22.388], [8.988, 2.286, 20.996], [0.236, 4.768, 22.756], [3.797, 6.054, 18.329], [3.941, 1.996, 16.728], [3.726, 3.707, 19.273], [1.988, 7.532, 20.995], [0.335, 6.188, 18.754], [7.237, 8.652, 21.284], [0.491, 3.43, 15.486], [10.401, 2.018, 11.724], [7.882, 1.678, 13.34], [5.508, 10.108, 15.572], [9.878, 9.606, 13.996], [3.756, 0.52, 15.316], [0.695, 0.439, 14.5], [1.666, 0.86, 16.91], [9.048, 1.133, 17.143], [7.566, 2.262, 15.044], [3.858, 4.009, 13.494], [9.179, 3.266, 12.637], [9.956, 8.473, 12.448], [0.74, 2.256, 14.012], [3.848, 7.841, 17.783], [9.484, 4.684, 15.677]]}, "structure_after_r2SCAN": {"cell_angstrom": [10.5, 10.5, 28.0], "elements": "O Si O O O O O O O O O O O Si Si Si O O Si Si O O O O Si Si O Si Si O Si O Si O O O O Si O Si Si O O O Si O O O O O Si O O O O O O O Si O Si O Si O O Si Si Si Si O O O Hf O O Hf Hf O O O O O O O O O O O O Hf O O O Hf O Hf O O O O O O Hf O Hf O O Hf Hf Hf O O Hf O O O Hf Hf O O O O Hf O Hf Hf O Hf O Hf O Hf O O Hf Hf O O O Hf O O O Hf O Li Ta Li Ta O O O O O Li O O Li Li Li", "tags": "0110011100010000110011011111000110010011100000101001011000011110001100111112112222211121222111121121222111221121222211221121212211222112221112121111111111111111", "positions_angstrom": [[9.02, 7.674, 6.068], [5.876, 7.704, 13.612], [1.997, 6.218, 16.047], [6.569, 7.898, 8.678], [5.704, 0.952, 7.72], [3.132, 7.848, 11.012], [7.49, 5.061, 11.766], [2.607, 1.4, 10.069], [7.184, 9.766, 6.131], [5.627, 4.313, 5.502], [6.888, 3.154, 7.387], [1.93, 2.499, 12.258], [9.786, 10.264, 6.028], [10.114, 6.482, 6.406], [3.222, 9.884, 6.349], [6.782, 3.162, 5.759], [6.652, 7.712, 14.989], [4.396, 8.522, 13.404], [4.653, 4.762, 6.768], [9.652, 3.538, 6.043], [5.613, 6.171, 10.366], [0.735, 7.137, 10.413], [3.261, 10.345, 7.901], [5.61, 2.638, 9.747], [5.943, 5.452, 11.772], [2.009, 7.865, 9.782], [1.737, 9.456, 9.66], [9.931, 7.396, 11.313], [9.175, 4.836, 8.665], [6.327, 1.685, 5.268], [5.993, 0.391, 6.196], [7.427, 9.885, 10.372], [3.774, 9.016, 11.951], [0.166, 2.249, 5.902], [3.303, 5.57, 6.344], [9.775, 6.03, 12.193], [5.41, 5.811, 7.734], [2.508, 6.942, 6.761], [4.989, 9.668, 11.115], [5.548, 2.68, 11.336], [7.854, 8.669, 9.385], [2.224, 7.022, 8.353], [3.272, 8.268, 6.268], [9.987, 6.098, 7.998], [8.67, 9.215, 6.559], [1.891, 0.118, 5.727], [8.689, 7.607, 10.284], [4.352, 3.371, 7.605], [7.053, 2.513, 11.784], [10.084, 5.055, 5.596], [0.534, 0.724, 6.431], [9.608, 4.333, 10.163], [1.067, 7.062, 6.049], [2.732, 10.285, 12.309], [4.991, 4.129, 11.821], [8.748, 9.251, 8.18], [8.274, 3.358, 5.187], [9.363, 3.619, 7.626], [5.638, 2.512, 8.193], [4.42, 1.718, 11.932], [6.51, 9.738, 11.702], [5.501, 6.215, 13.1], [9.047, 4.661, 11.701], [4.597, 10.316, 5.628], [0.81, 0.624, 8.06], [6.348, 6.304, 8.934], [2.864, 1.352, 11.702], [2.201, 4.706, 15.496], [2.168, 0.381, 8.95], [7.698, 5.417, 8.929], [6.819, 8.31, 12.416], [5.761, 4.056, 16.666], [0.539, 8.199, 16.847], [6.658, 0.351, 12.847], [7.564, 1.492, 18.424], [2.329, 1.416, 21.912], [2.367, 10.795, 18.255], [0.794, 8.98, 14.78], [4.078, 7.815, 22.343], [4.078, 10.622, 22.284], [7.577, 10.624, 22.292], [7.58, 2.565, 22.342], [4.078, 5.373, 22.289], [7.58, 4.238, 18.636], [9.245, 4.249, 16.704], [2.475, 3.929, 16.967], [9.318, 5.419, 20.336], [3.459, 4.06, 14.716], [9.327, 8.14, 20.528], [9.328, 1.418, 21.914], [5.827, 10.667, 20.33], [4.036, 1.531, 17.996], [6.031, 1.56, 16.444], [5.809, 10.804, 18.176], [0.609, 9.456, 18.58], [2.329, 6.667, 21.916], [7.6, 9.445, 18.632], [9.343, 9.406, 16.752], [9.317, 10.668, 20.33], [0.615, 1.504, 18.548], [7.576, 5.375, 22.297], [5.827, 5.419, 20.335], [5.83, 1.418, 21.916], [8.576, 10.537, 14.4], [5.71, 5.373, 18.22], [2.438, 9.366, 16.694], [4.078, 2.563, 22.342], [0.579, 4.004, 20.816], [0.46, 2.908, 17.084], [2.479, 5.613, 18.228], [2.326, 5.415, 20.334], [9.424, 6.921, 16.443], [4.08, 9.253, 20.813], [2.329, 2.888, 20.524], [5.828, 8.14, 20.53], [2.326, 10.664, 20.329], [2.359, 10.58, 15.053], [9.294, 5.638, 18.146], [0.576, 10.622, 22.282], [0.579, 7.815, 22.342], [4.078, 9.613, 18.754], [9.626, 0.876, 12.22], [0.579, 9.252, 20.812], [5.885, 9.439, 16.704], [7.578, 4.008, 20.819], [9.327, 10.846, 18.23], [7.58, 7.816, 22.344], [4.079, 4.004, 20.816], [0.475, 4.26, 18.628], [7.587, 2.866, 16.904], [0.58, 2.564, 22.341], [9.327, 6.669, 21.919], [5.831, 2.89, 20.53], [7.336, 6.702, 17.946], [7.592, 8.298, 16.785], [5.829, 6.668, 21.92], [9.328, 2.892, 20.528], [0.577, 5.373, 22.287], [4.158, 6.655, 17.855], [4.248, 2.595, 16.264], [4.072, 4.305, 18.801], [2.328, 8.137, 20.526], [0.703, 6.772, 18.293], [7.578, 9.257, 20.816], [0.791, 4.027, 15.066], [10.609, 2.324, 11.398], [8.106, 1.708, 13.176], [5.795, 10.721, 15.098], [10.141, 10.037, 13.616], [4.049, 1.079, 14.855], [0.842, 0.943, 14.102], [1.98, 1.467, 16.419], [9.376, 1.719, 16.696], [7.744, 2.651, 14.689], [3.406, 3.693, 12.927], [9.433, 3.386, 12.599], [10.066, 8.639, 12.292], [0.688, 2.812, 13.67], [4.197, 8.444, 17.268], [9.798, 5.324, 15.243]]}, "run_times": ["melt and quench of 2 cells with the learned potential PET-MAD, 64 runs (160 atoms): 2,686 to 5,239 s each on 4 vCPUs (AMD EPYC, Intel Xeon).", "r²SCAN relaxation, 127 runs (160 atoms): 99 to 911 s each on 16 vCPUs (AMD EPYC, Intel Xeon).", "HSE06 single point, 3 runs (160 atoms): 622 to 738 s each on 16 vCPUs (Intel Xeon)."]}